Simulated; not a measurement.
{"formula": "MgMnF4", "space_group": "Cm", "property": "orbital make-up of the electronic states", "method": {"name": "r²SCAN+U (U = 1.7 eV on Mn), with Löwdin's projections of the states", "program": "our DFT code", "known_error": "In our tests on eleven compounds of Cr to Ni, VASP's U, which acts on other orbitals than our DFT code's, gave the d states 1 to 9 points more of the valence edge, in one made the lowest empty state another band's, and moved the d states' centre up by up to 0.4 eV and the anion's p down by up to 0.6 in the five where those were compared, while another choice of orbitals often changes a share by 10 to 60% of itself."}, "notes": ["Our DFT code projects the states on free atoms' orbitals, made orthogonal by Löwdin's method, and our own script averages over energy, so counts and shares are approximate.", "A shell's centre is the mean energy of the middle 80% of its filled states, over all its element's atoms, and its marks are the means around their 10% and 90% points. Its count includes its share of the bonds, so a formally empty shell has one too.", "What a shell has below the lowest energy that is counted, as in the 2s bands of N, O and F, is left out, so its count can be short.", "Energies are from the valence-band top, and states are counted down to −12 eV. A shell may have gaps between its marks, so its centre is a mean and needn't be a level. Weight in a distant band can pull a mark far out, and the centre too.", "The U lowers the filled states of the shell that it acts on and raises the empty ones, so these figures depend on its size.", "The shares of the highest filled and the lowest empty state are means over any states that are degenerate with them. Those within 0.3 eV can differ, since a flatter band nearby can outweigh that state.", "The remaining notes are on the crystal's structure and ground state.", "In our tests on five chlorides and bromides, the gap in r²SCAN with a U was up to 1.5 eV too narrow. We have tested no fluoride, whose gap may be several eV too narrow.", "r²SCAN+U can choose the wrong magnetic order, or give one to a crystal that really has none."], "caution": "Some of these results are doubtful; see the notes after them.", "values": {"filled_shells": {"Mn 3d": {"electrons_per_atom": 5.1, "centre_eV": -1.26, "lower_mark_eV": -4.7, "upper_mark_eV": -0.1}, "F 2p": {"electrons_per_atom": 5.8, "centre_eV": -3.8, "lower_mark_eV": -5.4, "upper_mark_eV": -2.3}}, "shares_within_0.3_eV_of_the_valence_band_top_percent": {"Mn 3d": 73, "F 2p": 25, "the rest": 2}, "shares_within_0.3_eV_of_the_conduction_band_bottom_percent": {"Mn 3d": 6, "F 2p": 2, "the rest": 92}, "shares_of_the_highest_filled_state_percent": {"Mn 3d": 69, "F 2p": 29, "the rest": 1}, "shares_of_the_lowest_empty_state_percent": {"Mn 3d": 4, "F 2p": 1, "the rest": 95}}, "structure": {"cell": {"a": 7.172, "b": 7.113, "c": 6.311, "beta": 121.95}, "sites": [["Mg", "2a", 0, 0, 0], ["Mg", "2a", 0.4398, 0, 0.8794], ["Mn", "4b", 0.4488, 0.2564, 0.4374], ["F", "2a", 0.1128, 0, 0.6183], ["F", "2a", 0.3246, 0, 0.1032], ["F", "2a", 0.5216, 0, 0.6157], ["F", "2a", 0.7682, 0, 0.1088], ["F", "4b", 0.1177, 0.2075, 0.2585], ["F", "4b", 0.3971, 0.2806, 0.7723]], "relaxed_in": "r²SCAN+U (U = 1.7 eV on Mn)", "starting_structure": "a calculated one from the Alexandria database"}, "ground_state": {"method": "r²SCAN+U", "program": "our DFT code", "energy_above_hull_meV_per_atom": 58, "magnetic_order": "antiferromagnetic"}, "notes_on_the_results": {"notes": ["The rest of the states lies in shells that aren't named, such as most elements' outer s, or in no orbital, as between the atoms. At the conduction-band bottom it is so large that the named shells are a poor description. Most metals' empty p shells aren't projected on, so their neighbours' counts and shares take in part of that weight.", "The remaining notes are on the crystal's structure and ground state.", "Another structure of this formula, one from Alexandria in space group P2_1/c, lies 51 meV per atom below the crystal."]}, "run_times": {"this_property": ["Our DFT code, r²SCAN+U single point with density of states (12 atoms, 180 k-points, 1,584-point k-mesh for the density of states, spin-polarised): 3.2 min on 16 vCPUs (Intel Xeon)."]}}